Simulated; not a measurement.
{"formula": "Mg2CdZnO4", "space_group": "I-42m", "property": "point defect", "of": {"defect": "Cd on Zn's site"}, "method": {"name": "r²SCAN supercell at one k-point, searched from several starting structures in PBEsol, corrected for its size, and set against HSE06's band edges", "program": "VASP 6.6.1, with our DFT code for the band edges and the permittivity, and pydefect 0.10.1 for the correction"}, "notes": ["Charges from +2 to −2 were calculated, in a supercell of 80 atoms whose images lie 10.4 Å apart. There, at one mean-value k-point, away from Γ, VASP relaxed 15 defect structures with PBEsol, and then, with r²SCAN, the best at each charge that the defect held. A relaxation stops, often at its first step in the second functional, once it is predicted to gain under 4 meV more in the first or 8 meV in the second, and that gain is counted. One that runs out of steps may have up to 50 meV left. The size correction (after Kumagai and Oba) uses a static permittivity of 7.2 to 7.5 by axis.", "An electron that might trap itself beside it wasn't sought. Only the nearest neighbours are listed, so longer bonds may be left out. HSE06 often makes so wide a gap too narrow, by a few tenths of an eV or, in the widest, by over 2 eV, so levels may lie further from one edge or both than is given, and one just inside the true gap may be missed. The edges' error also passes into the formation energies of charged states, and of those with a shallow or localised carrier.", "The remaining notes are on the crystal's structure and ground state.", "The gap of an oxide of Zn, Cd, In or tetravalent Sn in r²SCAN is often half the real one."], "caution": "Some of these results are doubtful; see the notes after them.", "structure": {"cell": {"a": 4.707, "c": 9.241}, "sites": [["Mg", "4d", 0, 0.5, 0.25], ["Cd", "2a", 0, 0, 0], ["Zn", "2b", 0, 0, 0.5], ["O", "8i", 0.2304, 0.2304, 0.3649]], "relaxed_in": "r²SCAN", "starting_structure": "a calculated one from the Alexandria database"}, "values": {"host_band_gap_eV": 2.99, "stable_charges": [0], "further_charges_may_be_stable": true, "transition_levels": [], "formation_energy_with_fermi_level_at_valence_band_top_eV": {"0": 0.45}, "formation_energy_with_fermi_level_in_mid_gap_eV": 0.45, "growth_for_these_energies": {"favours_the_defect": "most", "chemical_potentials_from_elements_at_0_K_eV": {"Cd": -1.41, "Zn": -2.17}, "in_equilibrium_with": ["the phases into which the crystal would decompose, in its place", "solid CdO from the Materials Project", "solid ZnO from the Materials Project"]}}, "ground_state": {"method": "r²SCAN", "program": "our DFT code", "energy_above_hull_meV_per_atom": 99, "magnetic_order": "none"}, "notes_on_the_results": {"notes": ["Aligned by the mean electrostatic potential, HSE06's valence-band top lies 0.83 eV below r²SCAN's, and its conduction-band bottom 0.26 eV above r²SCAN's, whose gap is 1.90 eV with the supercell's settings. Unless it is said below, a deep level stays put while those edges move, so its depth changes by that edge's shift.", "At a charge of 0, it has 4 O at 2.17 Å, where Zn had 4 O at 1.98 Å. At a charge of +1 the defect has the localised hole. It is shared by two O, which close from 3.35 to 3.21 Å and hold 26% and 20% of its orbital.", "These energies put the crystal 99 meV per atom above its competing phases of other formulas, so it is taken as level with them, which narrows the chemical potentials' range or fixes them.", "These further numbers aren't settled. The distortion that traps the hole costs 0.45 eV, so that its light would peak at 2.44 eV.", "At a charge of +1 no opposite charge draws the hole, and the perfect crystal may trap one about as deeply, as it did in about half of our other such cases. So that charge's energy and levels aren't settled. Whether a charge more positive than 0 is stable isn't known, since that turns on an energy that this method can't give.", "These numbers aren't settled, and are only for information. With the Fermi level at the valence-band top, the formation energy came out at 1.79 eV at a charge of +2 and 0.34 eV at +1. A localised carrier's energy is from an orbital of the distorted cell without it, and moves with its band edge from r²SCAN to HSE06. Counted from the valence-band top, the runs put the level (+1/0) at 0.10 eV.", "O₂ is taken as no richer than at 1000 K and 1 bar, and all else is at 0 K. No growth is in equilibrium with so unstable a crystal. Its own atoms' chemical potentials are on average 0.10 eV higher than those that are used, and one element's may be many times that, which would shift the formation energies, but not the levels."], "on_the_method": {"known_error": "This sort of defect wasn't checked systematically, but donors' levels deeper than 0.1 eV were 0.4 eV from measured ones on average, and anion vacancies' 0.6 eV; formation energies were 0.5 eV off for Schottky and Frenkel pairs, nearly all in halides, and a like calculation of neutral oxygen vacancies was 0.8 eV off."}}, "run_times": {"this_property": ["Our DFT code, r²SCAN single point (8 atoms, 5×5×5 k-mesh): 4 s on 4 vCPUs (AMD EPYC 9R45).", "Our DFT code, HSE06 single point with band energies (8 atoms, 5×5×5 k-mesh, bands at 1 k-point): 26 s on 16 vCPUs (Intel Xeon).", "Our DFT code, r²SCAN single point with band energies (8 atoms, 6×6×6 k-mesh, bands at 4 k-points): 7 s on 4 vCPUs (Intel Xeon).", "Our DFT code, r²SCAN DFPT Γ-point phonons, permittivity and Born charges with their ground state (8 atoms, 128 k-points, further k-points of its own for the field's response): 39 s on 4 vCPUs (AMD EPYC).", "pydefect, finite-size charge corrections, 15 runs: 2 to 3 s each on 4 vCPUs (AMD EPYC), summing to 34 s.", "Its runs, timed or not, include those on the perfect crystal, and any on an element, but not those behind its hull of competing phases."]}}